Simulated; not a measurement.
{"formula": "Y3ZnAl", "space_group": "Cmcm", "property": "magnetic ground state among collinear orders", "method": {"name": "r²SCAN", "program": "dft", "known_error": "On metals with no moment on V to Ni or in an f shell in our tests, it told rightly whether a magnet has a net moment or is an antiferromagnet in 4 of 7, gave moments to 7 of 18 that have no magnetic order, and made weak magnets' moments several times too large. Its competing phases and elements may have used any of our builds. Put on one zero, their energies agreed within 0.13 meV per atom in nine of ten, but about one magnetic run in fifty ended in another state."}, "notes": ["The moments are spins alone, and a site's is that within a sphere whose radius is about 0.4 of its atom's shortest bond.", "A label such as Y3 counts that element's sites, in the structure's order."], "caution": "Some of these results are doubtful; see the notes after them.", "structure": {"cell": {"a": 5.074, "b": 19.58, "c": 5.111}, "sites": [["Y", "4c", 0, 0.0661, 0.25], ["Y", "4c", 0, 0.2496, 0.25], ["Y", "4c", 0, 0.4328, 0.25], ["Zn", "4c", 0, 0.6582, 0.25], ["Al", "4c", 0, 0.8409, 0.25]], "relaxed_in": "r²SCAN", "starting_structure": "a calculated one from the Alexandria database"}, "values": {"magnetic_order": "antiferromagnetic", "kind_of_order_is_decided_in_this_method": true, "net_moment_μB_per_formula_unit": 0.0, "site_moments_μB": {"Y3": [0.27, -0.27]}, "list_of_orders": [{"order": "the ground state's order (spins opposed in half of the Y3–Y3 pairs at 5.05 Å)", "energy_meV_per_magnetic_atom": -11.2}, {"order": "no moments", "energy_meV_per_magnetic_atom": 0}]}, "ground_state": {"method": "r²SCAN", "program": "dft", "energy_above_hull_meV_per_atom": 27}, "notes_on_the_results": {"notes": ["By their coarse meshes of k-points, the list's energies can be several meV off.", "Spins are parallel out to 3.67 Å, and opposed in all of the Y3–Y3 pairs at 5.07 Å and in none at 5.11 Å. Only some starts reach its moments, and DFT often gives such a metal moments that the real one lacks, so this one's may not be real.", "This is the lowest state found from nine collinear starts. The list's distances and energies, per magnetic atom, are from rougher runs with fewer k-points, on the structure relaxed from parallel spins. With the two compared states relaxed and with the full k-points, this state lies 26 meV per magnetic atom below the state without moments. The atoms that count as magnetic here are 1/3 of the Y.", "This order ends lower than in the list, after a relaxation that strains the crystal by up to 1.8% and shifts atoms by up to 0.07 Å."]}}